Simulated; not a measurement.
{"formula": "SrMgAu2Al", "space_group": "I-4m2", "property": "Mössbauer parameters", "of": {"nucleus": "197Au"}, "method": {"name": "r²SCAN", "program": "dft", "known_error": "Those of linear gold(I) were 11 to 38% too small, and those of square-planar gold(III) up to 1.9 mm/s off, most of all where the measured one is near zero."}, "notes": ["Spin–orbit coupling is left out, which can move the gradients at and beside Au. In our tests it moved some heavy elements' by next to nothing, and Bi's in Bi₂Se₃ by over half.", "The line was fitted to shifts from −1.47 to +2.45 mm/s, so one outside that range may be further off."], "values": {"sites": {"Au": {"isomer_shift_mm_per_s": null, "quadrupole_splitting_mm_per_s": 1.97, "Vzz_1e21_V_per_m2": 18.4, "asymmetry": 0.27, "Vzz_axis": "at right angles to c"}}}, "structure": {"cell": {"a": 4.358, "c": 11.826}, "sites": [["Sr", "2a", 0, 0, 0], ["Mg", "2c", 0, 0.5, 0.25], ["Au", "4e", 0, 0, 0.3794], ["Al", "2d", 0, 0.5, 0.75]], "relaxed_in": "r²SCAN", "starting_structure": "a calculated one from the Alexandria database"}, "ground_state": {"method": "r²SCAN", "program": "dft", "energy_above_hull_meV_per_atom": 7, "magnetic_order": "none"}, "notes_on_the_results": {"notes": ["The parameters are for atoms at rest. Velocities are for the γ ray of 77.3 keV. The splitting has the sign of eQVzz, for the ground level's tabulated quadrupole moment Q of +547 mb (Stone, IAEA, INDC(NDS)-0833, 2021).", "At Au the isomer shift comes out as +5.74 mm/s.", "By Löwdin's projections in the DFT code, Au's d orbitals hold 9.69 electrons, and dxy + dx²−y² − (dxz + dyz)/2 − dz² is −0.03, with z along the axis of Vzz. These counts move charge from anions to cations, so they compare only between sites with like neighbours, and to about 0.03 electron. A positive imbalance makes Vzz more positive, but uneven p orbitals, which aren't counted, often outweigh it.", "The isomer shift is against a source in Pt, from the density at the nucleus by a straight line that is fitted to the measured shifts of 12 sites. It misses those by nearly a fifth of their range, so the shift isn't given as a value."]}, "run_times": {"this_property": ["r²SCAN single point with electric field gradients (5 atoms, 4,000 k-points): 56 s on 4 vCPUs (Intel Xeon).", "r²SCAN single point with electric field gradients on a coarser k-mesh as a check (5 atoms, 1,728 k-points): 60 s on 4 vCPUs (Intel Xeon).", "r²SCAN single point (5 atoms, 864 k-points): 19 s on 4 vCPUs (AMD EPYC).", "Together these used 9.0 vCPU-minutes."]}}